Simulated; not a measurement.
{"formula": "MgGa2Ge2", "space_group": "P-3m1", "property": "band gap", "method": {"name": "HSE06, without phonons or spin–orbit coupling", "program": "dft", "known_error": "In our tests HSE06 closed several narrow gaps, of up to 0.3 eV, and an optical one of 0.75 eV. A zero can also be false where the real crystal has a lower symmetry."}, "structure": {"cell": {"a": 4.089, "c": 6.915}, "sites": [["Mg", "1a", 0, 0, 0], ["Ga", "2d", "1/3", "2/3", 0.3649], ["Ge", "2d", "1/3", "2/3", 0.7604]], "relaxed_in": "r²SCAN", "starting_structure": "a calculated one from the Alexandria database"}, "values": {"band_gap_eV": 0.0}, "ground_state": {"method": "r²SCAN", "program": "dft", "energy_above_hull_meV_per_atom": 78, "band_gap_eV": 0.0, "magnetic_order": "none"}, "run_times": {"this_property": ["HSE06 single point with band energies (5 atoms, 196 k-points, bands at 5 k-points): 15 s on 16 vCPUs (AMD EPYC)."]}}